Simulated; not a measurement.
{"formula": "CaCuP2O7", "space_group": "P2_1/c", "property": "relaxed structure and ground state", "method": {"name": "r²SCAN+rVV10", "program": "dft", "in_general": "The crystal is relaxed with density functional theory in a plane-wave PAW code, using r²SCAN+rVV10, with spin. That is r²SCAN, a meta-GGA functional, with the nonlocal rVV10 term for dispersion forces. DFT starts from a learned potential's guess (PET-MAD or PET-OMat) where that lies near the starting structure, and from the starting structure too where the guess goes far. A few collinear magnetic orders are tried wherever a moment survives, and the relaxation keeps the starting symmetry unless such an order lowers it. All this is at 0 K, for perfectly ordered crystals, without zero-point energy, spin–orbit coupling or a Hubbard U."}, "values": {"volume_Å3_per_atom": 11.56, "density_g_per_cm3": 3.63, "formation_energy_eV_per_atom": -2.463, "cohesive_energy_eV_per_atom": 5.5, "band_gap_eV": 1.56, "least_direct_gap_eV": 1.56, "magnetic_order": "antiferromagnetic", "net_spin_moment_μB_per_formula_unit": 0.0, "largest_atomic_spin_moment_μB": 0.72}, "structure": {"cell": {"a": 5.204, "b": 7.998, "c": 13.184, "beta": 112.08}, "sites": [["Ca", "4e", 0.0102, 0.1766, 0.2225], ["Cu", "4e", 0.3157, 0.6398, 0.6113], ["P", "4e", 0.3267, 0.2001, 0.0138], ["P", "4e", 0.4069, 0.0281, 0.6622], ["O", "4e", 0.1165, 0.18, 0.8995], ["O", "4e", 0.1717, 0.0433, 0.7024], ["O", "4e", 0.252, 0.1026, 0.0996], ["O", "4e", 0.306, 0.1055, 0.5419], ["O", "4e", 0.3336, 0.6252, 0.7673], ["O", "4e", 0.3701, 0.665, 0.4707], ["O", "4e", 0.498, 0.6496, 0.1538]], "relaxed_in": "r²SCAN+rVV10", "starting_structure": "a measured one from the Crystallography Open Database", "before_relaxation": {"space_group": "P2_1/c", "cell": {"a": 5.21, "b": 8.057, "c": 13.285, "beta": 111.73}, "sites": [["Ca", "4e", 0.0114, 0.1772, 0.2236], ["Cu", "4e", 0.3122, 0.6406, 0.6102], ["P", "4e", 0.3276, 0.202, 0.016], ["P", "4e", 0.4125, 0.028, 0.6648], ["O", "4e", 0.1157, 0.1867, 0.9033], ["O", "4e", 0.1818, 0.045, 0.7071], ["O", "4e", 0.2519, 0.1021, 0.0995], ["O", "4e", 0.3106, 0.1067, 0.5465], ["O", "4e", 0.3269, 0.6207, 0.7653], ["O", "4e", 0.3735, 0.6662, 0.4715], ["O", "4e", 0.4934, 0.6492, 0.1542]]}}, "measured": ["Measured at an unlisted temperature: a = 5.210 Å, b = 8.057 Å, c = 13.285 Å and β = 111.73° (Riou and Goreaud, Acta Crystallographica C, 1990; COD 1001428). The relaxed volume is 1.8% smaller. In the measured cell, the relaxed fractional coordinates put every atom within 0.08 Å of its measured place."], "notes_on_the_results": {"notes": ["Relaxed CaCuP₂O₇: space group P2_1/c, 44 atoms in the primitive cell, 11.56 Å³ per atom, 3.63 g/cm³", "Neighbours: Ca has 8 O at 2.38 to 2.87 Å [1 more O at 3.22 Å]. Cu has 5 O at 1.91 to 2.22 Å [distorted CuO₅ square pyramid]. P1 and P2 have 4 O at 1.50 to 1.61 Å. O1 and O6 have 1 P at 1.50 to 1.54 Å, 1 Cu at 1.99 to 2.22 Å and 1 Ca at 2.47 to 2.57 Å. O2 has 1 P at 1.51 Å and 2 Ca at 2.38 and 2.44 Å. O3 and O7 have 1 P at 1.52 to 1.54 Å, 1 Cu at 1.91 to 1.96 Å (P–O–Cu 118 to 136°) and 1 Ca at 2.47 Å. O4 has 2 P at 1.60 and 1.61 Å (125° apart). O5 has 1 P at 1.53 Å, 1 Cu at 2.03 Å (P–O–Cu 110°) and 2 Ca at 2.43 and 2.87 Å. The shortest Ca–Cu distance is 3.55 Å.", "Formation energy: −2.463 eV per atom, from fcc Ca (space group Fm-3m), fcc Cu (space group Fm-3m), black P (space group Cmce; measured enthalpies usually start from red P or else from white P, which lies higher) and O₂ molecules.", "Magnetism: antiferromagnetic, with no net moment. Spins are parallel out to 5.20 Å, and opposed in all of the Cu–Cu pairs at 5.27 Å and in none at 6.73 Å. The spins form (001) layers 2.7 to 3.4 Å apart, two up and two down. The moments within atomic spheres, whose radii are about 0.4 of each atom's shortest bond and so grow with it, are Cu ±0.72, O3 ±0.05, O5 ±0.04, O6 ±0.06, O7 ±0.05 μB.", "This is the lowest state found from 14 collinear starts. On the structure relaxed from parallel spins, rougher runs with fewer k-points give the states these energies in meV per Cu, by the share of Cu–Cu pairs that are opposed: this order (none at 4.14 Å, none at 4.64 Å and all at 5.27 Å), −0.9; all at 4.14 Å, none at 4.64 Å and all at 5.27 Å, −0.8; none at 4.14 Å, none at 4.64 Å and half at 5.27 Å, −0.4; all at 4.14 Å, none at 4.64 Å and half at 5.27 Å, −0.4; parallel, 0. With the full k-points, and relaxed only where that promised a gain, this state lies 0.9 meV per Cu below parallel spins. Relaxing this order promised next to no gain, so its structure is the one to which the parallel start relaxed. The list leaves out further states, from −0.2 up.", "Band gap (r²SCAN+rVV10): 1.56 eV, direct, at the zone-boundary point k = (0.5, 0.5, −0.5). The valence bands are as high at the zone-boundary point k = (0.5, 0.5, 0), to within 0.01 eV. The conduction bands are as low at the zone-boundary point k = (0.5, 0, −0.5), to within 0.01 eV. Here k is in the reciprocal axes of the conventional cell."]}, "run_times": {"this_calculation": ["The learned potential PET-MAD, first guess at the structure, which DFT may not use (44 atoms): 16 s on 4 vCPUs (Intel Xeon).", "r²SCAN+rVV10 single point, 20 runs (spin-polarised): from 7 s (44 atoms, 18 k-points, light settings) to 2.9 min (44 atoms, 105 k-points) on 16 vCPUs, summing to 9.3 min.", "r²SCAN+rVV10 single point (44 atoms, 12 k-points, light settings): 33 s on 4 vCPUs (Intel Xeon).", "r²SCAN+rVV10 relaxation (44 atoms, 24 k-points, spin-polarised, 7 steps): 96 s on 16 vCPUs (AMD EPYC).", "r²SCAN+rVV10 single point with band energies, 2 runs (44 atoms, 105 k-points, spin-polarised): 73 s (bands at 79 k-points) and 91 s (bands at 66 k-points) on 16 vCPUs (AMD EPYC).", "Together these used 3.7 vCPU-hours."]}}